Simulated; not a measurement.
{"formula": "La2YO3", "space_group": "P-3m1", "property": "phonon-limited electrical resistivity", "method": {"name": "Harmonic phonons and their coupling to the electrons by linear response in r²SCAN, without spin–orbit coupling, and then the Boltzmann equation, whose result our own script scales to the converged plasma energy", "program": "dft", "known_error": "In our tests it gave 0.35 to 1.6 times the measured resistivities of 37 compounds, and typically 0.85 times."}, "notes": ["La and Y are ordered here on sites with like surroundings, over which a real sample may mix them at random. The resistivity is the ordered model's. Scattering by disorder is left out, and can far outweigh the phonons', so the disordered alloy's may be many times higher.", "The mesh of phonons stands for a supercell 15 Å wide. The electrons' smearing of 0.4 eV, with which the phonons were calculated, can hide a weak charge-density wave. For the sums over the Fermi surface, the phonons and their coupling were interpolated onto a much denser mesh.", "The resistivity that is given without an axis is the inverse of the conductivity's mean over directions, the mean free path is a mean too, and the plasma energy a root mean square.", "In our tests on 20 superconductors, λ in r²SCAN was typically 1.5 times the value inferred from experiment."], "caution": "Some of these results are doubtful; see the notes after them.", "structure": {"cell": {"a": 3.512, "c": 8.968}, "sites": [["La", "2d", "1/3", "2/3", 0.3295], ["Y", "1a", 0, 0, 0], ["O", "1b", 0, 0, 0.5], ["O", "2d", "1/3", "2/3", 0.8687]], "relaxed_in": "r²SCAN", "starting_structure": "a calculated one from the Open Quantum Materials Database"}, "values": {"resistivity_300K_microohm_cm": 50, "resistivity_by_axis_300K_microohm_cm": {"a": 50, "c": 49}, "resistivity_rise_300K_percent_per_K": 0.37, "resistivity_77K_microohm_cm": 7.5, "resistivity_of_8nm_wire_along_best_of_three_axes_300K_microohm_cm": 63, "current_weighted_mean_free_path_300K_nm": 2.8, "drude_lifetime_300K_fs": 4.5, "electronic_thermal_conductivity_by_wiedemann_franz_300K_W_per_m_K": 15, "plasma_energy_eV": 4.7, "plasma_energy_by_axis_eV": {"a": 4.6, "c": 4.9}, "root_mean_square_fermi_speed_1e6_m_per_s": 0.53, "states_of_both_spins_at_fermi_level_per_eV_per_atom": 0.48, "electron_phonon_coupling_lambda": 0.92, "transport_electron_phonon_coupling": 1.0, "phonon_energy_below_which_half_of_the_transport_coupling_lies_meV": 15, "phonon_energy_below_which_half_of_the_resistivity_at_77K_lies_meV": 13}, "ground_state": {"method": "r²SCAN", "program": "dft", "energy_above_hull_meV_per_atom": 65, "magnetic_order": "none"}, "notes_on_the_results": {"notes": ["In μΩ cm, the resistivity is 1207 times the transport coupling, λ_tr, over the square of the plasma energy in eV, times 0.94 for how fully 300 K excites the phonons, and times 0.97 for the rest: the current favours the states that scatter least, and the bands change within kT of the Fermi level. The rise with temperature and the value at 77 K are by Ziman's formula, which at 77 K lay 10 to 80% above the full Boltzmann equation in our tests.", "The mean free path is so short that a real crystal's resistivity would begin to saturate, below the value given. The wire is a square one along c, the best of three directions at right angles, whose walls scatter every electron diffusely. Wires in other directions may differ: in our two tests on cubic metals, they gave up to 7% more in NiAl, and about twice as much in ReO₃.", "The mean free path isn't scaled to the converged plasma energy, and its convergence with the mesh for the Fermi surface wasn't checked. With an eighth of the points on the mesh for the Fermi surface, the resistivity comes out within 1%, and the wire's differs by 1%. The full mesh's density of states is within 3% of the converged one. The phonons' own mesh wasn't refined. At q = (0, 0, 0.5) and q = (0.5, 0, 0.5) in the reciprocal axes of the cell that is given, where a distortion would double the primitive cell, the phonons are merely interpolated, so an instability there could be missed."]}, "run_times": {"this_property": ["r²SCAN single point, 2 runs (6 atoms): 7 s (144 k-points) and 12 s (1,125 k-points) on 4 vCPUs (Intel Xeon).", "r²SCAN relaxation (6 atoms, 540 k-points, 4 steps): 18 s on 4 vCPUs (Intel Xeon).", "r²SCAN DFPT electron–phonon coupling with its ground state, Boltzmann resistivity and Eliashberg equations (6 atoms, 288 k-points, 36-point q-mesh, 7,776-point fine k- and q-mesh): 28 min on 60 vCPUs (Intel Xeon).", "Together these used 28 vCPU-hours."]}}